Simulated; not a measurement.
{"formula": "Sr3MgGeN4", "space_group": "Pnna", "property": "thermal expansion", "method": {"name": "the quasi-harmonic approximation to first order (Grüneisen's relation), by finite displacements in r²SCAN", "program": "The DFT code for the forces and stresses, with our own scripts for the phonons and their sums", "known_error": "In our test of r²SCAN on 31 insulators without moments, mostly simple and all bonded in three dimensions, the mean coefficient near 300 K was typically 9% from the measured one, and nine in ten were within 20%, while the seven whose axes were compared, all uniaxial, were typically 1 × 10⁻⁶/K off along an axis and 4 at worst, which a crystal that expands more may exceed."}, "notes": ["The phonons are frozen waves at 2 special wavevectors, in supercells of up to 72 atoms, with the crystal pulled and pushed by up to 0.8%.", "The modes and the stiffness are kept as at 0 K, so above 300 K a real crystal's coefficient usually rises further than these do.", "The full quasi-harmonic approximation, which lets the crystal soften as it swells and here, as a simplification, takes each frequency as a straight line in the strain, tends to overshoot in insulators.", "The listed modes are at the volume of 0 K, and their Grüneisen parameters are for pressure from all sides. A single mode's is less sure than a group's, above all at a low frequency.", "Left out are defects, melting and other changes of phase, and any anharmonicity beyond the modes' shift with strain.", "A mean coefficient is over the directions, and at one temperature unless a range is named. The bulk moduli are Reuss's bound. Those at 0 and 300 K are the static lattice's at those temperatures' volumes, so they have only the softening that comes from swelling. The modes are grouped by frequency, and their Grüneisen parameters are weighted by heat capacity. Those, the thermal pressures and any compliances are at the volume of 0 K with zero-point motion, and the mean coefficient is the thermal pressure over three times the modulus there.", "Wavevectors q are in the reciprocal axes of the conventional cell.", "The remaining notes are on the crystal's structure and ground state.", "The gap in r²SCAN is typically 20 to 30% too narrow, by our tests."], "caution": "Some of these results are doubtful; see the notes after them.", "structure": {"cell": {"a": 5.94, "b": 10.328, "c": 9.613}, "sites": [["Sr", "4c", 0.25, 0, 0.0925], ["Sr", "8e", 0.1127, 0.1532, 0.4094], ["Mg", "4d", 0.6576, 0.25, 0.25], ["Ge", "4c", 0.25, 0, 0.7681], ["N", "8e", 0.0152, 0.0839, 0.6641], ["N", "8e", 0.1175, 0.6364, 0.6284]], "relaxed_in": "r²SCAN", "starting_structure": "a measured one from the Crystallography Open Database"}, "values": {"mean_linear_expansion_at_300_K_1e-6_per_K": 10.4, "expansion_by_axis_at_300_K_1e-6_per_K": {"a": 6.6, "b": 8.2, "c": 16.2}, "thermal_pressure_by_axis_at_300_K_MPa_per_K": {"a": 2.4, "b": 2.1, "c": 2.7}, "compliances_at_0_K_per_TPa": {"S11": 7.2, "S22": 5.93, "S33": 8.83, "S12": -1.39, "S13": -2.8, "S23": -0.31}, "mean_linear_expansion_by_temperature_1e-6_per_K": {"100 K": 5.5, "200 K": 8.8, "300 K": 10.4, "400 K": 11.1, "500 K": 11.5, "700 K": 11.9, "1000 K": 12.1, "1300 K": null}, "mean_linear_expansion_from_300_to_1000_K_1e-6_per_K": 11.7, "fully_quasi_harmonic_expansion_at_300_K_1e-6_per_K": 10.8, "mean_gruneisen_parameter_at_300_K": 1.17, "mean_frequency_by_third_of_the_modes_cm-1": {"lowest": 115, "middle": 261, "highest": 526}, "gruneisen_parameter_by_third_of_the_modes": {"lowest": 1.3, "middle": 1.2, "highest": 0.9}, "part_of_mean_expansion_by_third_of_the_modes_1e-6_per_K": {"lowest": 4.5, "middle": 3.9, "highest": 2.1}, "thermal_pressure_at_300_K_MPa_per_K": 2.4, "zero_point_swelling_percent_of_volume": 0.72, "volume_at_300_K_Å3_per_atom": 16.6, "density_at_300_K_g_per_cm3": 4.62, "static_bulk_modulus_GPa": 79, "bulk_modulus_at_0_K_GPa": 77, "bulk_modulus_at_300_K_GPa": 75, "heat_capacity_at_constant_pressure_at_300_K_J_per_K_mol_atoms": 20.6, "specific_heat_at_300_K_J_per_g_K": 0.446, "calculated_wavevectors": [{"at": "q = (0, 1/2, 1/2)", "percent_of_zone": 50.0, "modes_as_cm-1_and_gruneisen_parameter": [[59, 1.6], [59, 1.6], [67, 1.0], [67, 1.0], [76, 1.4], [76, 1.4], [80, 1.2], [80, 1.2], [87, 1.1], [87, 1.1], [88, 1.4], [88, 1.4], [101, 1.0], [101, 1.0], [102, 0.9], [102, 0.9], [108, 1.3], [108, 1.3], [115, 1.5], [115, 1.5], [120, 1.4], [120, 1.4], [127, 1.6], [127, 1.6], [134, 1.1], [134, 1.1], [136, 1.2], [136, 1.2], [147, 1.3], [147, 1.3], [154, 1.4], [154, 1.4], [167, 1.4], [167, 1.4], [175, 1.32], [175, 1.32], [176, 1.39], [176, 1.39], [181, 0.98], [181, 0.98], [190, 2.05], [190, 2.05], [196, 2.08], [196, 2.08], [200, 1.7], [200, 1.7], [206, 1.56], [206, 1.56], [217, 1.72], [217, 1.72], [246, 0.91], [246, 0.91], [251, 0.83], [251, 0.83], [258, 1.43], [258, 1.43], [264, 0.55], [264, 0.55], [271, 0.86], [271, 0.86], [320, 0.76], [320, 0.76], [343, 0.82], [343, 0.82], [343, 0.9], [343, 0.9], [350, 1.21], [350, 1.21], [359, 0.78], [359, 0.78], [362, 1.05], [362, 1.05], [393, 0.69], [393, 0.69], [395, 0.7], [395, 0.7], [437, 1.1], [437, 1.1], [451, 1.14], [451, 1.14], [457, 1.18], [457, 1.18], [471, 1.07], [471, 1.07], [508, 1.08], [508, 1.08], [519, 0.86], [519, 0.86], [521, 0.87], [521, 0.87], [541, 1.05], [541, 1.05], [549, 1.04], [549, 1.04], [555, 0.9], [555, 0.9], [574, 1.06], [574, 1.06], [580, 0.87], [580, 0.87], [599, 0.88], [599, 0.88], [637, 0.88], [637, 0.88], [644, 0.82], [644, 0.82], [646, 0.75], [646, 0.75]]}, {"at": "q = (1/2, 1/2, 1/2)", "percent_of_zone": 50.0, "modes_as_cm-1_and_gruneisen_parameter": [[81, 1.2], [81, 1.2], [82, 1.7], [82, 1.7], [83, 0.9], [83, 0.9], [84, 1.3], [84, 1.3], [93, 1.9], [93, 1.9], [95, 1.5], [95, 1.5], [98, 1.0], [98, 1.0], [101, 1.1], [101, 1.1], [112, 0.9], [112, 0.9], [115, 1.2], [115, 1.2], [126, 1.7], [126, 1.7], [126, 0.7], [126, 0.7], [138, 0.9], [138, 0.9], [140, 1.5], [140, 1.5], [156, 1.6], [156, 1.6], [160, 1.4], [160, 1.4], [160, 1.1], [160, 1.1], [168, 1.1], [168, 1.1], [170, 1.17], [170, 1.17], [172, 1.23], [172, 1.23], [189, 1.69], [189, 1.69], [190, 2.15], [190, 2.15], [202, 1.2], [202, 1.2], [203, 1.66], [203, 1.66], [227, 1.77], [227, 1.77], [238, 1.72], [238, 1.72], [249, 0.78], [249, 0.78], [252, 0.84], [252, 0.84], [264, 0.69], [264, 0.69], [269, 0.7], [269, 0.7], [309, 1.02], [309, 1.02], [321, 1.22], [321, 1.22], [345, 0.95], [345, 0.95], [352, 0.87], [352, 0.87], [356, 1.05], [356, 1.05], [359, 1.02], [359, 1.02], [391, 0.61], [391, 0.61], [393, 0.64], [393, 0.64], [435, 1.2], [435, 1.2], [446, 1.24], [446, 1.24], [484, 1.0], [484, 1.0], [487, 0.99], [487, 0.99], [500, 1.13], [500, 1.13], [509, 1.1], [509, 1.1], [513, 0.84], [513, 0.84], [530, 0.93], [530, 0.93], [542, 0.99], [542, 0.99], [544, 0.96], [544, 0.96], [591, 0.92], [591, 0.92], [596, 0.79], [596, 0.79], [600, 0.97], [600, 0.97], [608, 0.89], [608, 0.89], [644, 0.79], [644, 0.79], [649, 0.8], [649, 0.8]]}]}, "measured": ["Measured: volume 16.37 Å³/atom (diffraction)."], "ground_state": {"method": "r²SCAN", "program": "dft", "energy_above_hull_meV_per_atom": 0, "magnetic_order": "none"}, "notes_on_the_results": {"notes": ["As a check, a set that samples the zone more coarsely (one special wavevector, in a supercell of 72 atoms) gives a mean coefficient of 10.2 × 10⁻⁶/K and a mean Grüneisen parameter of 1.16, both at 300 K. Along an axis the two sets' coefficients differ by up to 0.5 × 10⁻⁶/K. Both sets were chosen by the learned potentials PET-OMAD and PET-MAD, which give 11.2 and 10.4 × 10⁻⁶/K for the mean coefficient at 300 K, on structures that the potentials relaxed and DFT didn't.", "By 1300 K its length along an axis has changed by over 1.7%, beyond which this first-order theory isn't trusted. At face value, and if the crystal stays solid, its mean coefficient is 12.2 × 10⁻⁶/K at 1300 K, which isn't counted as a result.", "In the coarser set of wavevectors, the Grüneisen parameters of the groups of modes differ by up to 0.08, and their mean frequencies by up to 2%.", "No mode at these wavevectors has a negative Grüneisen parameter.", "In DFT the crystal has no imaginary mode at the wavevectors that were calculated for these numbers, near the volume that zero-point motion gives it. It is stable throughout the zone in the learned potentials PET-OMAD, PET-MAD and PET-OMat, on structures that the potentials relaxed and DFT didn't.", "A separate calculation of its harmonic spectrum, by frozen waves, found no imaginary mode at its own wavevectors."]}, "run_times": {"this_property": ["The learned potential PET-OMAD, relaxation, and quasi-harmonic phonons in supercells (36-atom unit cell): 3.8 min on 16 vCPUs (Intel Xeon).", "The learned potential PET-MAD, relaxation, and quasi-harmonic phonons in supercells (36-atom unit cell): 7.0 min on 16 vCPUs (AMD EPYC).", "The learned potential PET-OMat, relaxation, and quasi-harmonic phonons in supercells (36-atom unit cell): 3.7 min on 16 vCPUs (Intel Xeon).", "r²SCAN single point, 292 runs: from 12 s (36 atoms, 54 k-points) to 3.3 min (72 atoms, 3×3×3 k-mesh) on 16 vCPUs, summing to 6.6 h.", "Together these used 109 vCPU-hours."]}}